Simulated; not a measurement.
{"formula": "CaAu8In2", "space_group": "C2/m", "property": "Bader charges", "method": {"name": "r²SCAN, with Bader's analysis of the density", "program": "our DFT code", "known_error": "In our tests on over 100 crystals, our DFT code's and VASP's mean charges of an element differed by 0.01 e in the median, and by about 0.3 e at most, in perchlorates, where our DFT code's match a calculation with all the electrons."}, "notes": ["Sites are numbered by element in the order of the structure's list, and are given only where an element's atoms differ by 0.05 e or more.", "A Bader charge is not an oxidation state: in a salt it's usually smaller, and in an alloy it also counts how the atoms share the space.", "Our own script averages the atoms' charges, and gives any maximum of the density on a bond between two like atoms of a non-metal or metalloid to those atoms.", "Electrons between the atoms, as in an electride, count as an atom's unless the density has a maximum there.", "The values leave out spin–orbit coupling."], "values": {"mean_charges_e": {"Ca": 1.41, "Au": -0.39, "In": 0.84}, "charges_of_unlike_sites_e": {"Au1": -0.34, "Au2": -0.38, "Au3": -0.48, "Au4": -0.35}, "mean_basin_volumes_Å3": {"Ca": 11.7, "Au": 20.7, "In": 16.1}}, "structure": {"cell": {"a": 15.513, "b": 4.135, "c": 6.836, "beta": 107.56}, "sites": [["Ca", "2a", 0, 0, 0], ["Au", "4i", 0.0944, 0, 0.4595], ["Au", "4i", 0.1769, 0, 0.9167], ["Au", "4i", 0.3567, 0, 0.7939], ["Au", "4i", 0.4589, 0, 0.2768], ["In", "4i", 0.2807, 0, 0.3402]], "relaxed_in": "r²SCAN", "starting_structure": "a calculated one from the Alexandria database"}, "ground_state": {"method": "r²SCAN", "program": "our DFT code", "energy_above_hull_meV_per_atom": 64, "magnetic_order": "none"}, "run_times": {"this_property": ["Our DFT code, r²SCAN single point with Bader charges (11 atoms, 432 k-points): 9 s on 16 vCPUs (AMD EPYC)."]}}